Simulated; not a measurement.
{"material": "amorphous SiO₂/largely crystalline HfO₂ with an oxide layer of 75% Gd and 25% Sr", "family": "dipole layers between amorphous silica and largely crystalline hafnia", "design": {"dopant": "Sr", "codopant": "Gd", "share": 75}, "added_cations_1e14_per_cm2": {"Gd": 5.44, "Sr": 1.81}, "method": "Learned potentials made this structure. NEP89 quenched the two films, and PET-MAD relaxed them, and then, with every mass set to 25 u, melted the middle of the stack at 5000 K, held it at 3200 K for 4.5 ps, cooled it to 1400 K in 9 ps and then to 100 K, and relaxed it. r²SCAN in VASP at 420 eV (PAW, Γ point, dipole correction) then relaxed it for up to 12 steps, towards 0.12 eV/Å. Atoms tagged 0 stayed where the potentials put them, and those tagged 2 moved as one body. A threshold shift is the vacuum step of a blank, which is the same stack with a layer of HfO₂, less this stack's. The learned potential is poor for open 4f shells, so it melted Y in place of Gd, and only the DFT relaxation tells the two apart. There Gd is trivalent, with its 4f electrons held in the core, so their levels are left out of the gap. Our DFT code has no PAW file of Eu, Gd or Yb with 4f in the core, so VASP calculated these cells. The undoped ones are our DFT code's.", "check_against_measurements": "This method missed its check: for six elements, differences between mean shifts were 0.32 V off, where 0.25 was allowed and predicting no change gives 0.44. That supports a large change's direction, and not its size. The other quantities are unchecked. Measured with Gd alone, in other stacks: about −0.35 V from a cap of unknown dose, though +0.11 V without the gate's silicon overlayer (Caraveo-Frescas et al., Applied Physics Letters, 2012). Measured with Sr alone, in other stacks: the most negative of five caps of unknown dose (Kirsch et al., Applied Physics Letters, 2008), whose shifts were 0.25 to 0.6 V in size (Sivasubramani et al., VLSI Symposium 2007).", "limits": "There is no silicon channel, gate metal or fixed charge, and the layer was put at the interface by hand. The potentials have no explicit long-range electrostatics. PET-MAD's energies favour large dipoles more than r²SCAN's do, so it probably exaggerates differences between layers. The slab's free faces can set its gap. The melt's height is fixed by an assumed volume for each oxide, which the added thickness mostly repeats.", "note": "This is one small glass. Its step scatters from glass to glass by 0.6 to 1.2 V, depending on the layer, so only the mean of many is a prediction. A state's shares are of its weight inside VASP's PAW spheres, and another division would give other shares.", "zero_of_the_shifts": "The blank only adds HfO₂ to HfO₂, which should shift nothing, yet its vacuum step lies 0.26 ± 0.05 V from that of the stack with no layer, for an unknown cause. So the zero of these shifts is unsure by about that much, and those from the blank were mostly more negative than the measured ones.", "threshold_shift_of_all_cells_V": {"mean": -0.618, "standard_error": 0.074, "cells": 128, "mean_from_the_stack_with_no_layer": -0.353}, "r2SCAN": {"vacuum_step_hafnia_less_silica_eV": -0.732, "slab_gap_eV": 4.115, "highest_filled_state_shares": {"O": 0.91, "Si": 0.0, "Hf": 0.02, "Gd": 0.06, "Sr": 0.01}, "lowest_empty_state_shares": {"O": 0.13, "Si": 0.0, "Hf": 0.87, "Gd": 0.0, "Sr": 0.0}, "threshold_shift_V": -0.852, "largest_force_left_eV_per_angstrom": 0.143, "dopants": {"Gd": {"effective_coordination_number": 5.14, "oxygen_bond_angstrom": 2.297, "share_of_its_oxygens_on_Si": 0.43, "share_of_its_oxygens_on_Hf": 0.52}, "Sr": {"effective_coordination_number": 6.43, "oxygen_bond_angstrom": 2.605, "share_of_its_oxygens_on_Si": 0.86, "share_of_its_oxygens_on_Hf": 0.07}}, "Si_O_Si_bridges": 42, "oxygens_on_one_Si": 12, "O_O_bonds": 0}, "structure_from_the_learned_potentials": {"cell_angstrom": [10.5, 10.5, 29.0], "elements": "O O Si O O O O Si O O O Si O O O Si O Si Si O O O O O O O Si O Si Si O O O Si O O Si O Si O Si O O O O Si O O Si O Si O O O O Si O O Si O O Si Si O O Si Si O Si Si O O O Hf O Hf O Hf Hf Hf Hf Hf O O O O O Hf O O O O O O O Hf O Hf O Hf O Hf O O Hf O Hf O Hf O O O Hf O O O O Hf O O O O O Hf O Hf Hf O O O Hf O Hf O O O O Hf O Hf O O O O O Gd O O Gd Sr Sr O Gd O O O O O O Gd Gd O Gd", "tags": "0111011001111001111101001101100101010000011001100000110001111011000011011112221212222212111212112221222111221211112221221212112112111111222221211111111111111111111", "positions_angstrom": [[8.967, 6.445, 8.34], [0.199, 7.475, 13.666], [2.876, 2.753, 11.493], [5.087, 6.769, 9.858], [9.405, 0.626, 8.226], [0.295, 5.009, 15.579], [9.424, 5.043, 10.593], [9.169, 3.607, 6.471], [5.308, 5.463, 5.512], [8.422, 4.378, 13.04], [9.575, 9.718, 12.94], [0.487, 9.021, 13.431], [5.608, 8.913, 11.166], [7.286, 8.563, 8.104], [1.901, 3.538, 7.753], [1.845, 10.339, 11.045], [0.519, 0.292, 10.262], [2.048, 4.362, 9.133], [9.677, 10.315, 9.577], [2.816, 9.648, 9.94], [4.008, 9.13, 7.593], [3.602, 4.791, 9.301], [6.119, 5.39, 7.945], [0.86, 5.498, 9.013], [5.238, 0.698, 11.925], [8.773, 0.519, 15.03], [3.455, 10.267, 8.588], [9.257, 2.617, 11.041], [5.524, 9.712, 12.582], [6.698, 5.622, 6.393], [3.082, 10.198, 5.431], [8.429, 0.115, 10.55], [2.336, 0.606, 7.764], [8.313, 0.027, 13.562], [7.866, 4.524, 6.046], [2.459, 1.185, 11.674], [9.377, 0.523, 6.599], [7.292, 7.122, 6.037], [1.704, 3.716, 6.15], [3.676, 7.601, 5.297], [1.979, 0.696, 6.169], [7.025, 9.545, 13.29], [0.423, 3.842, 12.745], [3.804, 6.419, 7.477], [4.608, 0.813, 9.111], [5.432, 3.867, 16.378], [6.739, 2.041, 10.351], [8.884, 2.026, 6.147], [8.414, 7.812, 9.014], [9.402, 3.874, 8.056], [4.685, 5.792, 8.668], [0.396, 0.261, 6.022], [1.833, 3.428, 10.436], [4.141, 2.842, 16.57], [2.661, 4.949, 5.587], [9.754, 5.168, 8.961], [0.123, 4.007, 5.789], [3.252, 3.35, 12.917], [8.075, 1.57, 11.137], [5.969, 6.659, 12.425], [7.628, 7.421, 10.428], [7.172, 8.71, 6.47], [9.565, 3.988, 11.913], [4.358, 2.776, 10.777], [8.358, 9.813, 6.101], [4.127, 9.036, 5.976], [3.829, 6.07, 5.894], [2.122, 2.226, 5.594], [6.048, 7.376, 10.985], [5.221, 1.466, 10.462], [5.762, 9.239, 5.804], [9.702, 8.721, 9.31], [9.938, 2.504, 16.541], [3.404, 3.316, 18.388], [5.264, 4.499, 17.914], [3.698, 9.628, 22.168], [0.196, 5.747, 23.648], [1.945, 1.792, 23.272], [3.987, 8.333, 17.97], [7.193, 4.384, 22.178], [5.408, 5.792, 19.478], [1.946, 7.044, 23.276], [8.936, 5.795, 21.696], [7.198, 8.192, 23.703], [8.934, 0.544, 21.685], [0.196, 8.19, 23.699], [1.777, 1.599, 15.352], [0.196, 4.381, 22.174], [7.115, 9.865, 20.116], [3.605, 9.692, 19.872], [3.896, 1.746, 19.557], [5.449, 8.514, 21.887], [1.664, 2.212, 18.486], [1.945, 5.794, 21.693], [9.863, 7.907, 16.612], [0.21, 0.668, 16.148], [7.193, 2.939, 23.701], [7.195, 9.63, 22.168], [8.942, 3.268, 21.884], [9.038, 5.949, 19.62], [8.945, 8.514, 21.884], [0.195, 9.629, 22.17], [7.19, 0.497, 23.642], [0.229, 4.679, 20.032], [0.056, 8.606, 18.354], [0.216, 10.037, 20.003], [8.941, 1.794, 23.27], [5.444, 3.268, 21.887], [2.038, 0.514, 19.491], [5.447, 5.796, 21.695], [5.189, 4.862, 15.148], [1.923, 4.719, 18.026], [7.799, 7.566, 16.873], [1.052, 9.63, 14.836], [3.697, 0.494, 23.641], [1.947, 3.265, 21.882], [0.196, 2.938, 23.694], [8.709, 0.62, 19.47], [5.443, 0.545, 21.683], [3.696, 8.189, 23.699], [7.21, 5.07, 20.039], [1.946, 8.515, 21.884], [8.546, 7.705, 18.816], [5.447, 7.043, 23.281], [9.375, 10.361, 17.748], [0.043, 3.537, 18.194], [5.444, 1.79, 23.271], [5.31, 0.95, 14.833], [3.717, 4.561, 20.023], [0.188, 0.497, 23.641], [5.443, 0.4, 19.483], [6.944, 1.357, 18.567], [1.938, 6.097, 19.542], [1.512, 10.171, 17.66], [3.763, 7.038, 19.598], [1.884, 7.549, 17.947], [7.192, 5.748, 23.658], [8.944, 7.045, 23.28], [3.692, 2.937, 23.701], [3.696, 4.381, 22.175], [1.943, 0.542, 21.688], [6.835, 3.104, 16.049], [3.696, 5.747, 23.65], [4.852, 10.186, 17.641], [7.764, 6.265, 15.39], [1.221, 6.971, 15.632], [9.11, 4.975, 17.853], [2.702, 5.915, 14.45], [4.565, 6.852, 14.366], [5.682, 2.951, 13.415], [8.405, 6.892, 13.028], [1.544, 9.293, 12.223], [8.756, 4.329, 15.491], [0.264, 7.198, 19.844], [7.839, 1.381, 12.749], [9.586, 2.328, 19.394], [7.004, 9.082, 16.129], [5.779, 7.244, 18.042], [3.638, 8.197, 16.013], [3.494, 10.456, 15.242], [6.802, 0.702, 16.374], [4.386, 9.124, 13.549], [1.771, 3.839, 14.44]]}, "structure_after_r2SCAN": {"cell_angstrom": [10.5, 10.5, 29.0], "elements": "O O Si O O O O Si O O O Si O O O Si O Si Si O O O O O O O Si O Si Si O O O Si O O Si O Si O Si O O O O Si O O Si O Si O O O O Si O O Si O O Si Si O O Si Si O Si Si O O O Hf O Hf O Hf Hf Hf Hf Hf O O O O O Hf O O O O O O O Hf O Hf O Hf O Hf O O Hf O Hf O Hf O O O Hf O O O O Hf O O O O O Hf O Hf Hf O O O Hf O Hf O O O O Hf O Hf O O O O O Gd O O Gd Sr Sr O Gd O O O O O O Gd Gd O Gd", "tags": "0111011001111001111101001101100101010000011001100000110001111011000011011112221212222212111212112221222111221211112221221212112112111111222221211111111111111111111", "positions_angstrom": [[8.967, 6.445, 8.34], [0.09, 7.546, 13.608], [2.838, 2.768, 11.471], [5.057, 6.828, 9.805], [9.405, 0.626, 8.226], [0.134, 5.077, 15.621], [9.395, 5.098, 10.573], [9.169, 3.607, 6.471], [5.308, 5.463, 5.512], [8.233, 4.432, 12.897], [9.486, 9.778, 12.81], [0.379, 9.092, 13.364], [5.554, 9.012, 11.062], [7.286, 8.563, 8.104], [1.901, 3.538, 7.753], [1.822, 10.353, 11.025], [0.49, 0.327, 10.264], [2.04, 4.365, 9.131], [9.651, 10.334, 9.586], [2.788, 9.65, 9.926], [4.008, 9.13, 7.593], [3.591, 4.802, 9.298], [6.119, 5.39, 7.945], [0.86, 5.498, 9.013], [5.238, 0.799, 11.861], [8.674, 0.581, 14.904], [3.455, 10.267, 8.588], [9.227, 2.677, 10.964], [5.453, 9.803, 12.489], [6.698, 5.622, 6.393], [3.082, 10.198, 5.431], [8.364, 0.174, 10.492], [2.336, 0.606, 7.764], [8.23, 0.092, 13.44], [7.866, 4.524, 6.046], [2.458, 1.191, 11.651], [9.377, 0.523, 6.599], [7.292, 7.122, 6.037], [1.704, 3.716, 6.15], [3.676, 7.601, 5.297], [1.979, 0.696, 6.169], [6.947, 9.616, 13.188], [0.263, 3.904, 12.788], [3.804, 6.419, 7.477], [4.608, 0.813, 9.111], [5.227, 4.025, 16.228], [6.709, 2.145, 10.25], [8.884, 2.026, 6.147], [8.414, 7.812, 9.014], [9.402, 3.874, 8.056], [4.685, 5.792, 8.668], [0.396, 0.261, 6.022], [1.783, 3.436, 10.428], [3.838, 3.113, 16.343], [2.661, 4.949, 5.587], [9.754, 5.168, 8.961], [0.123, 4.007, 5.789], [3.173, 3.393, 12.887], [8.029, 1.648, 11.047], [5.87, 6.783, 12.373], [7.586, 7.457, 10.409], [7.172, 8.71, 6.47], [9.465, 4.037, 11.873], [4.31, 2.832, 10.733], [8.358, 9.813, 6.101], [4.127, 9.036, 5.976], [3.829, 6.07, 5.894], [2.122, 2.226, 5.594], [5.989, 7.468, 10.928], [5.205, 1.548, 10.409], [5.762, 9.239, 5.804], [9.687, 8.735, 9.339], [9.736, 2.635, 16.359], [3.152, 3.565, 18.199], [5.035, 4.668, 17.751], [3.424, 9.886, 21.955], [-0.077, 6.005, 23.434], [1.672, 2.05, 23.058], [3.765, 8.542, 17.856], [6.92, 4.642, 21.965], [5.156, 5.99, 19.295], [1.673, 7.302, 23.063], [8.663, 6.052, 21.483], [6.925, 8.45, 23.489], [8.66, 0.802, 21.471], [-0.078, 8.448, 23.485], [1.626, 1.701, 15.249], [-0.078, 4.639, 21.96], [6.847, 10.11, 19.914], [3.339, 9.949, 19.686], [3.64, 1.977, 19.319], [5.175, 8.772, 21.674], [1.42, 2.488, 18.322], [1.671, 6.051, 21.479], [9.641, 8.109, 16.48], [0.042, 0.813, 16.017], [6.92, 3.197, 23.487], [6.922, 9.888, 21.955], [8.669, 3.526, 21.671], [8.776, 6.142, 19.428], [8.672, 8.772, 21.671], [-0.079, 9.887, 21.956], [6.917, 0.755, 23.429], [-0.015, 4.906, 19.809], [-0.236, 8.829, 18.231], [-0.055, 10.286, 19.829], [8.668, 2.052, 23.057], [5.171, 3.526, 21.673], [1.779, 0.778, 19.311], [5.174, 6.054, 21.481], [5.107, 5.017, 14.982], [1.716, 5.006, 17.83], [7.606, 7.697, 16.695], [0.876, 9.76, 14.755], [3.424, 0.752, 23.428], [1.674, 3.523, 21.668], [-0.077, 3.195, 23.48], [8.457, 0.904, 19.303], [5.17, 0.803, 21.469], [3.423, 8.447, 23.485], [6.944, 5.281, 19.849], [1.673, 8.772, 21.671], [8.278, 7.896, 18.646], [5.174, 7.301, 23.067], [9.061, 10.562, 17.601], [-0.174, 3.806, 17.932], [5.17, 2.048, 23.058], [5.231, 1.13, 14.716], [3.456, 4.786, 19.829], [-0.086, 0.755, 23.428], [5.196, 0.655, 19.298], [6.685, 1.638, 18.442], [1.681, 6.347, 19.376], [1.226, 10.408, 17.542], [3.524, 7.25, 19.446], [1.644, 7.839, 17.87], [6.919, 6.005, 23.445], [8.671, 7.303, 23.067], [3.419, 3.195, 23.487], [3.422, 4.639, 21.962], [1.669, 0.8, 21.475], [6.625, 3.238, 15.947], [3.422, 6.005, 23.437], [4.648, 10.376, 17.468], [7.61, 6.424, 15.197], [1.083, 7.082, 15.623], [8.826, 5.186, 17.668], [2.583, 6.022, 14.432], [4.45, 7.02, 14.309], [5.626, 3.104, 13.302], [8.318, 7.0, 12.914], [1.486, 9.314, 12.194], [8.554, 4.437, 15.295], [-0.02, 7.405, 19.676], [7.777, 1.464, 12.652], [9.348, 2.581, 19.12], [6.765, 9.176, 15.949], [5.526, 7.413, 17.867], [3.407, 8.364, 15.92], [3.401, 10.644, 15.159], [6.736, 0.838, 16.27], [4.282, 9.272, 13.437], [1.704, 3.92, 14.461]]}, "run_times": ["melt and quench of 2 cells with the learned potential PET-MAD, 64 runs (163 atoms): 2,127 to 6,183 s each on 4 vCPUs (AMD EPYC, Intel Xeon).", "r²SCAN relaxation in VASP, 128 runs (163 atoms): 764 to 6,133 s each on 16 vCPUs (AMD EPYC, Intel Xeon).", "HSE06 single point in VASP, 4 runs (163 atoms): 1,410 to 1,821 s each on 16 vCPUs (AMD EPYC, Intel Xeon)."]}